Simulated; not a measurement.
{"material": "amorphous SiO₂/largely crystalline HfO₂ with an oxide layer of 75% Rb and 25% Ta", "family": "dipole layers between amorphous silica and largely crystalline hafnia", "design": {"dopant": "Ta", "codopant": "Rb", "share": 75}, "added_cations_1e14_per_cm2": {"Rb": 5.44, "Ta": 1.81}, "method": "Learned potentials made this structure. NEP89 quenched the two films, and PET-MAD relaxed them, and then, with every mass set to 25 u, melted the middle of the stack at 5000 K, held it at 3200 K for 4.5 ps, cooled it to 1400 K in 9 ps and then to 100 K, and relaxed it. r²SCAN at 500 eV (PAW, Γ point, dipole correction) then relaxed it for up to 12 steps, towards 0.12 eV/Å. Atoms tagged 0 stayed where the potentials put them, and those tagged 2 moved as one body. The undoped stacks' and crystalline oxides' values were calculated beforehand in the DFT code, with the same PAW files. A threshold shift is the vacuum step of a blank, which is the same stack with a layer of HfO₂, less this stack's.", "check_against_measurements": "This method missed its check: for six elements, differences between mean shifts were 0.32 V off, where 0.25 was allowed and predicting no change gives 0.44. That supports a large change's direction, and not its size. The other quantities are unchecked. No measured shift was compared for Rb.", "limits": "There is no silicon channel, gate metal or fixed charge, and the layer was put at the interface by hand. The potentials have no explicit long-range electrostatics. PET-MAD's energies favour large dipoles more than r²SCAN's do, so it probably exaggerates differences between layers. The slab's free faces can set its gap. The melt's height is fixed by an assumed volume for each oxide, which the added thickness mostly repeats.", "note": "This is one small glass. Its step scatters from glass to glass by 0.6 to 1.2 V, depending on the layer, so only the mean of many is a prediction. A state's shares are as the DFT code divides it among the atoms, and another division would give other shares.", "zero_of_the_shifts": "The blank only adds HfO₂ to HfO₂, which should shift nothing, yet its vacuum step lies 0.26 ± 0.05 V from that of the stack with no layer, for an unknown cause. So the zero of these shifts is unsure by about that much, and those from the blank were mostly more negative than the measured ones.", "threshold_shift_of_all_cells_V": {"mean": -1.514, "standard_error": 0.102, "cells": 122, "mean_from_the_stack_with_no_layer": -1.242}, "r2SCAN": {"vacuum_step_hafnia_less_silica_eV": -0.192, "slab_gap_eV": 3.822, "highest_filled_state_shares": {"O": 0.92, "Si": 0.05, "Hf": 0.0, "Ta": 0.0, "Rb": 0.03}, "lowest_empty_state_shares": {"O": 0.66, "Si": 0.2, "Hf": 0.04, "Ta": 0.0, "Rb": 0.1}, "threshold_shift_V": -1.51, "largest_force_left_eV_per_angstrom": 0.118, "dopants": {"Rb": {"effective_coordination_number": 5.36, "oxygen_bond_angstrom": 2.937, "share_of_its_oxygens_on_Si": 0.72, "share_of_its_oxygens_on_Hf": 0.32}, "Ta": {"effective_coordination_number": 4.72, "oxygen_bond_angstrom": 1.944, "share_of_its_oxygens_on_Si": 0.27, "share_of_its_oxygens_on_Hf": 0.64}}, "Si_O_Si_bridges": 44, "oxygens_on_one_Si": 8, "O_O_bonds": 0}, "structure_from_the_learned_potentials": {"cell_angstrom": [10.5, 10.5, 29.0], "elements": "O O O O O Si Si Si Si O Si Si O O O O O O O O Si Si O O Si Si O O O O Si O O Si Si O O Si O O Si Si Si Si O Si O O O O O O Si Si O O O Si O O O O O Si O O O O O Si O O Hf O Hf Hf Hf Hf O O O O O O O O O O O Hf O O O O O O O O O O O O O O Hf Hf Hf O O O O O Hf Hf Hf O O O O O Hf Hf Hf Hf Hf Hf O Hf O Hf Hf O O O O O Hf Hf O O Hf O O O O Ta Rb O O Rb O Rb Rb O Rb O Rb O Ta O", "tags": "0110100111100100111001010110001111000011111110111000011100000000001110012211112111212112212221211212122112122121212112121221222211221111212221121111111111111111", "positions_angstrom": [[1.5, 6.109, 8.355], [1.807, 7.029, 14.634], [9.798, 9.593, 11.569], [9.453, 1.032, 5.028], [10.471, 5.417, 13.421], [4.208, 8.184, 6.033], [9.647, 2.476, 5.823], [0.55, 6.877, 13.629], [0.605, 8.693, 11.124], [4.781, 10.141, 11.038], [7.818, 4.948, 9.22], [3.072, 6.487, 8.222], [7.533, 4.379, 7.724], [8.375, 1.532, 11.758], [8.498, 3.562, 5.41], [2.8, 2.696, 7.347], [2.168, 1.54, 9.594], [0.419, 1.428, 11.505], [5.376, 7.596, 11.462], [9.347, 2.106, 7.386], [7.524, 4.675, 6.138], [3.793, 1.937, 13.415], [7.769, 8.031, 7.467], [4.061, 3.544, 13.384], [6.704, 9.218, 7.497], [0.008, 6.74, 8.688], [0.963, 7.486, 12.106], [3.265, 4.152, 5.263], [8.193, 6.123, 5.753], [9.105, 8.671, 5.227], [1.911, 0.902, 11.059], [6.155, 2.945, 11.989], [9.307, 0.588, 9.506], [7.208, 2.366, 10.955], [9.963, 10.041, 5.539], [0.976, 9.902, 5.02], [5.645, 8.907, 6.312], [2.952, 1.328, 8.212], [6.511, 1.334, 9.923], [6.292, 5.111, 13.626], [5.166, 6.328, 10.529], [5.443, 9.097, 12.19], [9.539, 0.632, 11.098], [5.426, 4.232, 12.684], [0.226, 7.963, 9.713], [2.338, 2.895, 5.79], [2.857, 1.355, 14.627], [3.804, 6.595, 9.658], [6.593, 5.934, 9.735], [3.351, 7.867, 7.386], [0.69, 3.065, 5.658], [9.98, 10.101, 7.162], [4.397, 5.188, 5.901], [5.43, 0.145, 9.649], [5.995, 9.276, 8.953], [4.74, 5.036, 11.408], [5.934, 4.643, 5.698], [2.359, 10.478, 5.635], [3.961, 5.355, 7.469], [3.424, 9.337, 5.213], [2.252, 0.192, 7.267], [2.692, 1.472, 5.04], [4.458, 0.77, 8.475], [8.807, 7.499, 6.36], [10.143, 7.243, 7.223], [4.354, 6.725, 5.286], [10.083, 8.082, 14.246], [9.307, 5.733, 9.248], [7.908, 3.639, 10.177], [9.003, 0.622, 7.943], [7.481, 0.161, 7.513], [4.414, 9.025, 13.504], [3.944, 5.018, 23.551], [5.094, 3.268, 23.976], [8.027, 8.537, 19.904], [5.587, 3.269, 18.745], [0.381, 6.552, 18.571], [0.389, 0.029, 18.353], [10.344, 3.277, 23.98], [1.546, 10.335, 20.249], [4.097, 3.296, 20.169], [1.579, 3.256, 20.376], [2.652, 3.275, 23.927], [4.552, 5.081, 18.404], [5.414, 5.019, 22.162], [9.294, 10.069, 19.568], [9.321, 3.25, 20.222], [5.413, 8.52, 22.16], [10.34, 10.276, 23.975], [5.481, 10.357, 18.428], [7.898, 10.275, 23.925], [7.94, 8.524, 21.968], [5.415, 1.522, 22.157], [4.267, 8.484, 18.231], [2.649, 10.272, 23.922], [9.258, 6.919, 19.729], [9.63, 1.702, 18.279], [2.693, 1.527, 21.968], [1.642, 1.663, 18.297], [2.691, 8.526, 21.963], [5.329, 10.265, 16.34], [5.091, 10.271, 23.972], [5.089, 6.769, 23.975], [6.85, 1.511, 18.328], [0.833, 8.448, 15.846], [1.279, 10.277, 22.45], [2.994, 1.544, 19.834], [7.942, 5.023, 21.97], [10.34, 6.773, 23.976], [1.373, 8.546, 18.289], [7.897, 6.777, 23.926], [5.87, 6.731, 16.765], [6.532, 3.271, 22.45], [8.199, 1.482, 19.796], [1.282, 3.277, 22.452], [4.069, 10.277, 19.947], [6.75, 6.692, 20.154], [7.944, 1.526, 21.969], [6.811, 10.318, 20.32], [7.901, 3.274, 23.927], [3.063, 5.077, 19.881], [3.942, 8.52, 23.548], [9.192, 8.524, 23.553], [8.188, 4.97, 19.763], [6.528, 6.771, 22.451], [9.195, 5.023, 23.554], [2.648, 6.776, 23.918], [3.947, 1.521, 23.551], [4.02, 6.863, 20.06], [0.319, 3.271, 18.833], [6.53, 10.272, 22.45], [0.163, 8.526, 22.163], [4.365, 1.648, 18.261], [6.805, 3.219, 20.353], [1.543, 6.786, 20.312], [10.3, 7.086, 16.81], [9.196, 1.526, 23.554], [2.843, 8.564, 19.795], [0.165, 1.53, 22.164], [2.693, 5.021, 21.966], [1.277, 6.775, 22.447], [10.438, 10.138, 16.476], [7.068, 4.582, 18.217], [0.163, 5.025, 22.161], [6.923, 9.37, 12.581], [4.085, 10.233, 14.962], [1.846, 4.675, 11.292], [2.945, 1.639, 12.035], [2.648, 9.403, 15.759], [0.316, 2.592, 14.411], [1.707, 4.947, 18.363], [8.157, 5.611, 15.722], [7.897, 10.028, 14.99], [6.799, 8.626, 18.366], [8.116, 6.966, 12.288], [1.822, 9.779, 10.971], [3.919, 5.602, 15.403], [5.084, 1.053, 13.727], [5.471, 6.972, 18.473], [9.689, 4.865, 18.313]]}, "structure_after_r2SCAN": {"cell_angstrom": [10.5, 10.5, 29.0], "elements": "O O O O O Si Si Si Si O Si Si O O O O O O O O Si Si O O Si Si O O O O Si O O Si Si O O Si O O Si Si Si Si O Si O O O O O O Si Si O O O Si O O O O O Si O O O O O Si O O Hf O Hf Hf Hf Hf O O O O O O O O O O O Hf O O O O O O O O O O O O O O Hf Hf Hf O O O O O Hf Hf Hf O O O O O Hf Hf Hf Hf Hf Hf O Hf O Hf Hf O O O O O Hf Hf O O Hf O O O O Ta Rb O O Rb O Rb Rb O Rb O Rb O Ta O", "tags": "0110100111100100111001010110001111000011111110111000011100000000001110012211112111212112212221211212122112122121212112121221222211221111212221121111111111111111", "positions_angstrom": [[1.5, 6.109, 8.355], [1.737, 6.943, 14.648], [9.781, 9.563, 11.571], [9.453, 1.032, 5.028], [10.467, 5.35, 13.316], [4.208, 8.184, 6.033], [9.647, 2.476, 5.823], [0.517, 6.812, 13.601], [0.585, 8.662, 11.127], [4.726, 10.095, 11.017], [7.817, 4.926, 9.227], [3.072, 6.487, 8.222], [7.533, 4.379, 7.724], [8.377, 1.512, 11.763], [8.498, 3.562, 5.41], [2.8, 2.696, 7.347], [2.163, 1.524, 9.59], [0.407, 1.4, 11.482], [5.354, 7.561, 11.458], [9.347, 2.106, 7.386], [7.524, 4.675, 6.138], [3.747, 1.899, 13.422], [7.769, 8.031, 7.467], [4.027, 3.501, 13.355], [6.704, 9.218, 7.497], [0.001, 6.726, 8.688], [0.973, 7.465, 12.101], [3.265, 4.152, 5.263], [8.193, 6.123, 5.753], [9.105, 8.671, 5.227], [1.895, 0.867, 11.047], [6.194, 2.933, 12.049], [9.29, 0.568, 9.506], [7.204, 2.348, 10.978], [9.963, 10.041, 5.539], [0.976, 9.902, 5.02], [5.645, 8.907, 6.312], [2.952, 1.328, 8.212], [6.479, 1.322, 9.959], [6.202, 5.11, 13.659], [5.16, 6.29, 10.531], [5.397, 9.068, 12.181], [9.524, 0.598, 11.101], [5.394, 4.205, 12.693], [0.195, 7.949, 9.71], [2.338, 2.895, 5.79], [2.79, 1.362, 14.63], [3.803, 6.567, 9.655], [6.591, 5.908, 9.734], [3.351, 7.867, 7.386], [0.69, 3.065, 5.658], [9.98, 10.101, 7.162], [4.397, 5.188, 5.901], [5.412, 0.125, 9.66], [5.996, 9.271, 8.95], [4.748, 4.976, 11.379], [5.934, 4.643, 5.698], [2.359, 10.478, 5.635], [3.961, 5.355, 7.469], [3.424, 9.337, 5.213], [2.252, 0.192, 7.267], [2.692, 1.472, 5.04], [4.458, 0.77, 8.475], [8.807, 7.499, 6.36], [10.143, 7.243, 7.223], [4.354, 6.725, 5.286], [10.013, 7.992, 14.202], [9.306, 5.706, 9.234], [7.901, 3.609, 10.174], [9.003, 0.622, 7.943], [7.481, 0.161, 7.513], [4.372, 8.98, 13.486], [3.695, 4.926, 23.534], [4.845, 3.175, 23.959], [7.778, 8.439, 19.893], [5.333, 3.174, 18.743], [0.139, 6.44, 18.531], [0.138, -0.071, 18.347], [10.095, 3.185, 23.963], [1.287, 10.233, 20.214], [3.85, 3.199, 20.155], [1.334, 3.166, 20.354], [2.403, 3.183, 23.91], [4.288, 4.986, 18.392], [5.166, 4.926, 22.145], [9.035, 9.963, 19.537], [9.072, 3.155, 20.207], [5.164, 8.428, 22.142], [10.092, 10.184, 23.958], [5.24, 10.264, 18.46], [7.65, 10.182, 23.908], [7.692, 8.432, 21.951], [5.166, 1.429, 22.14], [4.027, 8.416, 18.23], [2.4, 10.18, 23.905], [9.006, 6.845, 19.662], [9.373, 1.597, 18.266], [2.444, 1.435, 21.95], [1.385, 1.563, 18.276], [2.442, 8.433, 21.946], [5.162, 10.186, 16.343], [4.842, 10.178, 23.955], [4.84, 6.676, 23.958], [6.602, 1.432, 18.322], [0.706, 8.348, 15.855], [1.03, 10.184, 22.432], [2.737, 1.45, 19.818], [7.693, 4.93, 21.953], [10.091, 6.681, 23.959], [1.157, 8.441, 18.235], [7.648, 6.685, 23.908], [5.575, 6.649, 16.741], [6.284, 3.179, 22.433], [7.948, 1.388, 19.781], [1.034, 3.185, 22.434], [3.815, 10.187, 19.957], [6.502, 6.605, 20.144], [7.695, 1.434, 21.952], [6.551, 10.224, 20.29], [7.652, 3.182, 23.91], [2.804, 4.978, 19.863], [3.693, 8.428, 23.531], [8.943, 8.431, 23.536], [7.936, 4.885, 19.751], [6.28, 6.678, 22.434], [8.946, 4.931, 23.537], [2.399, 6.683, 23.901], [3.698, 1.428, 23.534], [3.779, 6.768, 20.026], [0.056, 3.17, 18.828], [6.281, 10.18, 22.433], [-0.086, 8.433, 22.146], [4.114, 1.541, 18.255], [6.562, 3.134, 20.333], [1.298, 6.688, 20.278], [10.16, 6.916, 16.726], [8.947, 1.434, 23.537], [2.599, 8.468, 19.78], [-0.084, 1.437, 22.146], [2.444, 4.928, 21.948], [1.029, 6.682, 22.43], [10.239, 10.011, 16.456], [6.796, 4.525, 18.218], [-0.086, 4.932, 22.144], [6.885, 9.375, 12.526], [3.964, 10.177, 14.945], [1.82, 4.594, 11.285], [2.926, 1.588, 12.028], [2.489, 9.375, 15.674], [0.228, 2.646, 14.445], [1.457, 4.832, 18.334], [7.912, 5.541, 15.786], [7.743, 9.971, 15.004], [6.56, 8.518, 18.346], [8.063, 6.937, 12.339], [1.799, 9.749, 10.948], [3.689, 5.336, 15.491], [5.022, 0.996, 13.728], [5.224, 6.883, 18.461], [9.432, 4.767, 18.3]]}, "run_times": ["melt and quench of 2 cells with the learned potential PET-MAD, 64 runs (160 atoms): 2,483 to 6,581 s each on 4 vCPUs (AMD EPYC, Intel Xeon).", "r²SCAN relaxation, 122 runs (160 atoms): 119 to 1,539 s each on 16 vCPUs (AMD EPYC, Intel Xeon).", "HSE06 single point, 3 runs (160 atoms): 380 to 467 s each on 16 vCPUs (AMD EPYC)."]}